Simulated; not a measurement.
{"material": "CuPd(110) on MoN(0001) (δ-MoN structure)", "family": "metal films on conducting carbides and nitrides", "design": {"metal": "CuPd(110)", "substrate": "MoN(0001)"}, "interface": "CuPd(110) on MoN(0001) (δ-MoN structure)", "metal_structure": "caesium chloride", "model": "A clean film on a clean face, at 0 K. It is strained to a common cell with at least six of its atoms to a layer, and never to a smaller one or a multiple of that, even where the two lattices match, so it usually meets the face at many different sites. The work of adhesion is the work to part them, or twice the metal's surface energy if that is less. The contact angle follows from it by the Young–Dupré equation.", "method": "r²SCAN+rVV10 with PAW at 450 eV, in the DFT code. The learned potential PET-MAD searched for the face's reconstruction and the film's placing, and DFT relaxed the lowest that it found, with the ceramic's lower half held and the film's outer layers rigid. There is no dipole correction. Each material's crystal and surface energy, and an insulator's band edges, were calculated once beforehand, and aren't among this design's timed runs.", "check_against_measurements": {"summary": "The work of adhesion was compared with published wetting, mostly read at second hand (Samsonov 1980, Xiao 1996, Nicholas 1998, Frage 2002, and others). Nearly all is of liquid drops, whose works were divided by 0.78, the median ratio of the liquids' measured tensions to the calculated surface energies. Only six pairs on these crystals were scored, too few for a verdict. Changes between Ag, Cu, Co and Ni on TiN were 0.89 J/m² off, against 1.68 for predicting none. The one change of substrate was 2.7 J/m² off, against a single doubtful angle for Co on ZrN, so the least change is supported only for a change of metal. On TiN and TiC, Ag, Cu, Co and Sn came out 0.5 to 1.2 J/m² too high. Pairs that reacted in the laboratory or were disputed were left out, though some are allowed here, such as Co on TiC. The angle was not scored, and the height is unchecked. Those six are all on the rock salt structure. Two that were found later, Cu on Mo₂C and Ag on Ti₂SnC, were missed by 0.1 and 0.2 J/m². The second was calculated to wet fully, so its value is just twice silver's surface energy. The other structures are unchecked, as are films of Sb, Bi and compounds.", "properties": {"work of adhesion": {"bar": "missed, with an error in a change of 1.30 J/m² where at most 0.45 was allowed, on 4 independent changes where 8 were needed", "least_change_taken_as_resolved": "1.5 J/m²"}}}, "known_limit": "The work to part is the strained film's, while the metal's surface energy is the unstrained one. The contact angle, the cap on the work of adhesion and any interface energy therefore mix the two, and may be biased where the strain changes the film's area by over 5%, as it does in this cell. The size of that bias wasn't calculated.", "warnings": ["The film is perfectly ordered, and none of its elements is let gather at a face. Its contact angle is only formal."], "work_of_adhesion_J_per_m2": 2.72, "work_to_part_J_per_m2": 2.72, "work_to_part_before_sides_relax_J_per_m2": 3.07, "work_to_part_by_PET_MAD_J_per_m2": 2.05, "given_back_as_sides_relax_J_per_m2": {"film": 0.22, "ceramic": 0.13}, "contact_angle_degrees": 67, "metal_surface_energy_J_per_m2": 1.95, "ceramic_surface_energy_mean_of_both_faces_J_per_m2": 2.77, "first_layer_above_highest_ceramic_atom_angstrom": 1.47, "first_layer_to_nearest_ceramic_atom": {"Cu–N": {"least_angstrom": 1.88, "mean_angstrom": 2.32, "film_atoms": 10, "film_atoms_near_the_least": 6, "near_means_within_angstrom": 0.35}, "Cu–Mo": {"least_angstrom": 2.61, "mean_angstrom": 2.9, "film_atoms": 10, "film_atoms_near_the_least": 6, "near_means_within_angstrom": 0.35}, "Pd–N": {"least_angstrom": 1.98, "mean_angstrom": 2.31, "film_atoms": 10, "film_atoms_near_the_least": 5, "near_means_within_angstrom": 0.35}, "Pd–Mo": {"least_angstrom": 2.65, "mean_angstrom": 2.94, "film_atoms": 10, "film_atoms_near_the_least": 6, "near_means_within_angstrom": 0.35}}, "in_the_top_angstrom_of_a_cell_of_the_bare_face": "2 N", "area_angstrom2": 113.5, "film_principal_strains": [-0.0351, -0.0546], "angle_as_laid_between_film_shortest_in_plane_bond_and_face_shortest_repeat_degrees": 5.8, "k_mesh": [5, 2, 1], "crystals": ["MoN is indexed in P63mc, with a = 5.723 Å, c = 5.630 Å, as DFT relaxed it. It started from the Crystallography Open Database's entry 1532798, which PET-MAD relaxed first.", "CuPd is indexed in Pm-3m, with a = 2.966 Å, as DFT relaxed it. It started from the Crystallography Open Database's entry 9008813, which PET-MAD relaxed first."], "structure_relaxed_by_PET_MAD": {"cell_angstrom": [[5.723, 0.0, 0.0], [0.0, 19.827, 0.0], [0.0, 0.0, 29.875]], "elements": ["N", "N", "N", "N", "N", "N", "N", "N", "N", "N", "N", "N", "Mo", "Mo", "Mo", "Mo", "Mo", "Mo", "Mo", "Mo", "Mo", "Mo", "Mo", "Mo", "Mo", "Mo", "Mo", "Mo", "N", "N", "N", "N", "N", "N", "N", "N", "N", "N", "N", "N", "N", "N", "N", "N", "Mo", "Mo", "Mo", "Mo", "Mo", "Mo", "Mo", "Mo", "Mo", "Mo", "Mo", "Mo", "Mo", "Mo", "Mo", "Mo", "N", "N", "N", "N", "N", "N", "N", "N", "N", "N", "N", "N", "N", "N", "N", "N", "Mo", "Mo", "Mo", "Mo", "Mo", "Mo", "Mo", "Mo", "Mo", "Mo", "Mo", "Mo", "Mo", "Mo", "Mo", "Mo", "N", "N", "N", "N", "N", "N", "N", "N", "N", "N", "N", "N", "N", "N", "N", "N", "Mo", "Mo", "Mo", "Mo", "Mo", "Mo", "Mo", "Mo", "Mo", "Mo", "Mo", "Mo", "Mo", "Mo", "Mo", "Mo", "N", "N", "N", "N", "Pd", "Pd", "Pd", "Pd", "Pd", "Pd", "Pd", "Pd", "Pd", "Pd", "Cu", "Cu", "Cu", "Cu", "Cu", "Cu", "Cu", "Cu", "Cu", "Cu", "Pd", "Pd", "Pd", "Pd", "Pd", "Pd", "Pd", "Pd", "Pd", "Pd", "Cu", "Cu", "Cu", "Cu", "Cu", "Cu", "Cu", "Cu", "Cu", "Cu", "Pd", "Pd", "Pd", "Pd", "Pd", "Pd", "Pd", "Pd", "Pd", "Pd", "Cu", "Cu", "Cu", "Cu", "Cu", "Cu", "Cu", "Cu", "Cu", "Cu", "Pd", "Pd", "Pd", "Pd", "Pd", "Pd", "Pd", "Pd", "Pd", "Pd", "Cu", "Cu", "Cu", "Cu", "Cu", "Cu", "Cu", "Cu", "Cu", "Cu"], "positions_angstrom": [[2.853, 3.297, 5.509], [5.714, 8.253, 5.509], [2.853, 13.21, 5.509], [5.715, 18.167, 5.509], [1.432, 0.835, 5.507], [4.294, 5.792, 5.507], [1.432, 10.748, 5.507], [4.294, 15.705, 5.507], [1.422, 5.79, 5.5], [4.284, 10.746, 5.5], [1.422, 15.703, 5.5], [4.284, 0.833, 5.5], [5.722, -0.0, 6.669], [2.86, 4.956, 6.669], [5.722, 9.913, 6.669], [2.86, 14.87, 6.669], [4.248, 2.454, 6.607], [1.387, 7.411, 6.607], [4.248, 12.368, 6.607], [1.387, 17.324, 6.607], [1.474, 2.451, 6.612], [4.335, 7.408, 6.612], [1.474, 12.365, 6.612], [4.335, 17.321, 6.612], [2.859, 0.045, 6.61], [5.72, 5.002, 6.61], [2.859, 9.958, 6.61], [5.72, 14.915, 6.61], [0.003, 3.298, 7.914], [2.865, 8.255, 7.914], [0.003, 13.212, 7.914], [2.865, 18.168, 7.914], [1.44, 0.82, 8.093], [4.302, 5.777, 8.093], [1.44, 10.734, 8.093], [4.302, 15.69, 8.093], [4.271, 0.84, 8.061], [1.409, 5.797, 8.061], [4.271, 10.754, 8.061], [1.409, 15.71, 8.061], [2.863, 3.303, 8.106], [0.001, 8.26, 8.106], [2.863, 13.216, 8.106], [0.001, 18.173, 8.106], [5.654, 0.058, 9.484], [2.792, 5.015, 9.484], [5.654, 9.971, 9.484], [2.792, 14.928, 9.484], [1.321, 2.517, 9.449], [4.182, 7.473, 9.449], [1.321, 12.43, 9.449], [4.182, 17.387, 9.449], [0.048, 4.83, 9.457], [2.91, 9.787, 9.457], [0.048, 14.743, 9.457], [2.91, 19.7, 9.457], [4.413, 2.506, 9.453], [1.551, 7.462, 9.453], [4.413, 12.419, 9.453], [1.551, 17.376, 9.453], [2.862, 1.652, 10.747], [-0.0, 6.609, 10.747], [2.862, 11.566, 10.747], [0.0, 16.522, 10.747], [4.292, 4.131, 10.925], [1.43, 9.088, 10.925], [4.292, 14.044, 10.925], [1.43, 19.001, 10.925], [0.0, 1.651, 10.925], [2.862, 6.608, 10.925], [0.0, 11.565, 10.925], [2.862, 16.521, 10.925], [1.432, 4.131, 10.925], [4.293, 9.088, 10.925], [1.432, 14.044, 10.925], [4.293, 19.001, 10.925], [0.028, 19.756, 12.33], [2.897, 4.874, 12.328], [0.042, 9.827, 12.334], [2.911, 14.792, 12.32], [4.184, 2.468, 12.311], [1.322, 7.413, 12.254], [4.182, 12.376, 12.284], [1.328, 17.342, 12.303], [1.524, 2.454, 12.275], [4.385, 7.422, 12.313], [1.528, 12.378, 12.303], [4.39, 17.327, 12.277], [2.845, 0.124, 12.282], [5.649, 5.076, 12.275], [2.807, 10.038, 12.277], [5.688, 14.991, 12.261], [5.692, 3.318, 13.679], [2.835, 8.286, 13.666], [5.708, 13.227, 13.645], [2.873, 18.187, 13.674], [1.454, 0.836, 13.73], [4.247, 5.813, 13.753], [1.4, 10.754, 13.743], [4.3, 15.693, 13.726], [4.329, 0.854, 13.723], [1.423, 5.77, 13.656], [4.283, 10.743, 13.696], [1.478, 15.699, 13.69], [2.778, 3.352, 16.162], [5.635, 8.288, 16.145], [2.807, 13.164, 16.148], [5.763, 18.165, 16.08], [5.776, 0.049, 15.088], [2.822, 5.039, 15.105], [5.686, 9.972, 15.099], [2.888, 14.871, 15.082], [1.462, 2.54, 14.965], [4.181, 7.468, 15.083], [1.37, 12.414, 15.04], [4.358, 17.382, 14.97], [-0.055, 4.968, 15.085], [2.813, 9.916, 15.094], [0.034, 14.857, 15.039], [2.887, -0.019, 15.109], [4.33, 2.498, 15.125], [1.318, 7.476, 14.928], [4.28, 12.404, 15.036], [1.514, 17.33, 15.083], [4.267, 0.739, 16.281], [1.291, 5.86, 16.182], [4.171, 10.739, 16.26], [1.392, 15.603, 16.247], [6.19, 21.714, 17.346], [6.006, 17.651, 18.012], [6.142, 14.049, 17.808], [6.415, 9.717, 17.954], [6.343, 25.814, 18.065], [3.3, 21.733, 17.841], [3.184, 17.959, 17.373], [3.44, 13.768, 18.049], [3.41, 10.018, 18.06], [3.446, 25.659, 17.832], [4.932, 23.743, 17.794], [4.772, 19.772, 18.099], [4.456, 15.822, 17.149], [5.076, 11.848, 17.633], [4.77, 7.908, 17.868], [7.573, 23.684, 17.986], [7.453, 19.754, 18.028], [7.785, 15.871, 18.022], [7.552, 11.918, 17.705], [8.046, 7.955, 17.264], [6.199, 23.809, 20.145], [6.213, 19.683, 20.213], [6.199, 15.924, 20.109], [6.242, 11.842, 19.97], [6.256, 7.841, 20.084], [3.392, 23.627, 20.072], [3.305, 19.92, 20.154], [3.414, 15.767, 20.088], [3.38, 11.893, 20.072], [3.333, 7.914, 19.966], [4.942, 21.742, 19.859], [4.608, 17.855, 20.054], [4.892, 13.839, 20.132], [4.839, 9.855, 20.15], [4.718, 25.736, 20.096], [7.469, 21.774, 19.882], [7.791, 17.807, 19.897], [7.582, 13.872, 20.09], [7.662, 9.885, 20.182], [7.771, 25.686, 20.139], [6.226, 21.771, 22.278], [6.226, 17.805, 22.278], [6.226, 13.84, 22.278], [6.226, 9.875, 22.278], [6.226, 25.736, 22.278], [3.364, 21.771, 22.278], [3.364, 17.805, 22.278], [3.364, 13.84, 22.278], [3.364, 9.875, 22.278], [3.364, 25.736, 22.278], [4.796, 23.753, 22.278], [4.796, 19.788, 22.278], [4.796, 15.823, 22.278], [4.795, 11.857, 22.278], [4.795, 7.892, 22.278], [7.657, 23.753, 22.278], [7.657, 19.788, 22.278], [7.657, 15.823, 22.278], [7.657, 11.857, 22.278], [7.657, 7.892, 22.278], [6.226, 23.753, 24.375], [6.226, 19.788, 24.375], [6.226, 15.823, 24.375], [6.226, 11.857, 24.375], [6.226, 7.892, 24.375], [3.364, 23.753, 24.375], [3.364, 19.788, 24.375], [3.364, 15.823, 24.375], [3.364, 11.857, 24.375], [3.364, 7.892, 24.375], [4.796, 21.771, 24.375], [4.796, 17.805, 24.375], [4.796, 13.84, 24.375], [4.795, 9.875, 24.375], [4.796, 25.736, 24.375], [7.657, 21.771, 24.375], [7.657, 17.805, 24.375], [7.657, 13.84, 24.375], [7.657, 9.875, 24.375], [7.657, 25.736, 24.375]]}, "structure_relaxed_by_DFT": {"cell_angstrom": [[5.723, 0.0, 0.0], [0.0, 19.827, 0.0], [0.0, 0.0, 29.875]], "elements": ["N", "N", "N", "N", "N", "N", "N", "N", "N", "N", "N", "N", "Mo", "Mo", "Mo", "Mo", "Mo", "Mo", "Mo", "Mo", "Mo", "Mo", "Mo", "Mo", "Mo", "Mo", "Mo", "Mo", "N", "N", "N", "N", "N", "N", "N", "N", "N", "N", "N", "N", "N", "N", "N", "N", "Mo", "Mo", "Mo", "Mo", "Mo", "Mo", "Mo", "Mo", "Mo", "Mo", "Mo", "Mo", "Mo", "Mo", "Mo", "Mo", "N", "N", "N", "N", "N", "N", "N", "N", "N", "N", "N", "N", "N", "N", "N", "N", "Mo", "Mo", "Mo", "Mo", "Mo", "Mo", "Mo", "Mo", "Mo", "Mo", "Mo", "Mo", "Mo", "Mo", "Mo", "Mo", "N", "N", "N", "N", "N", "N", "N", "N", "N", "N", "N", "N", "N", "N", "N", "N", "Mo", "Mo", "Mo", "Mo", "Mo", "Mo", "Mo", "Mo", "Mo", "Mo", "Mo", "Mo", "Mo", "Mo", "Mo", "Mo", "N", "N", "N", "N", "Pd", "Pd", "Pd", "Pd", "Pd", "Pd", "Pd", "Pd", "Pd", "Pd", "Cu", "Cu", "Cu", "Cu", "Cu", "Cu", "Cu", "Cu", "Cu", "Cu", "Pd", "Pd", "Pd", "Pd", "Pd", "Pd", "Pd", "Pd", "Pd", "Pd", "Cu", "Cu", "Cu", "Cu", "Cu", "Cu", "Cu", "Cu", "Cu", "Cu", "Pd", "Pd", "Pd", "Pd", "Pd", "Pd", "Pd", "Pd", "Pd", "Pd", "Cu", "Cu", "Cu", "Cu", "Cu", "Cu", "Cu", "Cu", "Cu", "Cu", "Pd", "Pd", "Pd", "Pd", "Pd", "Pd", "Pd", "Pd", "Pd", "Pd", "Cu", "Cu", "Cu", "Cu", "Cu", "Cu", "Cu", "Cu", "Cu", "Cu"], "positions_angstrom": [[2.853, 3.297, 5.509], [5.714, 8.253, 5.509], [2.853, 13.21, 5.509], [5.715, 18.167, 5.509], [1.432, 0.835, 5.507], [4.294, 5.792, 5.507], [1.432, 10.748, 5.507], [4.294, 15.705, 5.507], [1.422, 5.79, 5.5], [4.284, 10.746, 5.5], [1.422, 15.703, 5.5], [4.284, 0.833, 5.5], [5.722, -0.0, 6.669], [2.86, 4.956, 6.669], [5.722, 9.913, 6.669], [2.86, 14.87, 6.669], [4.248, 2.454, 6.607], [1.387, 7.411, 6.607], [4.248, 12.368, 6.607], [1.387, 17.324, 6.607], [1.474, 2.451, 6.612], [4.335, 7.408, 6.612], [1.474, 12.365, 6.612], [4.335, 17.321, 6.612], [2.859, 0.045, 6.61], [5.72, 5.002, 6.61], [2.859, 9.958, 6.61], [5.72, 14.915, 6.61], [0.003, 3.298, 7.914], [2.865, 8.255, 7.914], [0.003, 13.212, 7.914], [2.865, 18.168, 7.914], [1.44, 0.82, 8.093], [4.302, 5.777, 8.093], [1.44, 10.734, 8.093], [4.302, 15.69, 8.093], [4.271, 0.84, 8.061], [1.409, 5.797, 8.061], [4.271, 10.754, 8.061], [1.409, 15.71, 8.061], [2.863, 3.303, 8.106], [0.001, 8.26, 8.106], [2.863, 13.216, 8.106], [0.001, 18.173, 8.106], [5.654, 0.058, 9.484], [2.792, 5.015, 9.484], [5.654, 9.971, 9.484], [2.792, 14.928, 9.484], [1.321, 2.517, 9.449], [4.182, 7.473, 9.449], [1.321, 12.43, 9.449], [4.182, 17.387, 9.449], [0.048, 4.83, 9.457], [2.91, 9.787, 9.457], [0.048, 14.743, 9.457], [2.91, 19.7, 9.457], [4.413, 2.506, 9.453], [1.551, 7.462, 9.453], [4.413, 12.419, 9.453], [1.551, 17.376, 9.453], [2.862, 1.652, 10.747], [0.0, 6.609, 10.747], [2.862, 11.566, 10.747], [0.0, 16.522, 10.747], [4.292, 4.131, 10.925], [1.43, 9.088, 10.925], [4.292, 14.044, 10.925], [1.43, 19.001, 10.925], [0.0, 1.651, 10.925], [2.862, 6.608, 10.925], [0.0, 11.565, 10.925], [2.862, 16.521, 10.925], [1.432, 4.131, 10.925], [4.293, 9.088, 10.925], [1.432, 14.044, 10.925], [4.293, 19.001, 10.925], [-0.004, 19.81, 12.288], [2.899, 4.952, 12.281], [0.02, 9.888, 12.289], [2.871, 14.844, 12.28], [4.23, 2.411, 12.28], [1.355, 7.349, 12.234], [4.216, 12.32, 12.252], [1.373, 17.29, 12.279], [1.482, 2.421, 12.245], [4.324, 7.4, 12.291], [1.478, 12.349, 12.283], [4.347, 17.286, 12.252], [2.883, 0.132, 12.295], [5.642, 5.086, 12.288], [2.825, 10.042, 12.287], [5.748, 15.0, 12.282], [5.689, 3.328, 13.705], [2.825, 8.287, 13.689], [5.721, 13.235, 13.662], [2.891, 18.198, 13.696], [1.461, 0.851, 13.752], [4.221, 5.827, 13.804], [1.399, 10.778, 13.779], [4.323, 15.701, 13.75], [4.31, 0.865, 13.747], [1.383, 5.771, 13.683], [4.264, 10.751, 13.709], [1.479, 15.707, 13.725], [2.804, 3.357, 16.178], [5.627, 8.324, 16.161], [2.817, 13.173, 16.145], [5.797, 18.216, 16.053], [5.766, 0.085, 15.076], [2.774, 5.034, 15.102], [5.673, 9.985, 15.086], [2.906, 14.881, 15.079], [1.466, 2.554, 14.99], [4.153, 7.48, 15.124], [1.367, 12.43, 15.072], [4.39, 17.404, 14.98], [-0.063, 4.975, 15.092], [2.821, 9.93, 15.093], [0.056, 14.876, 15.068], [2.901, 0.001, 15.114], [4.303, 2.499, 15.121], [1.271, 7.482, 14.944], [4.257, 12.414, 15.016], [1.526, 17.339, 15.075], [4.325, 0.815, 16.286], [1.323, 5.893, 16.168], [4.215, 10.79, 16.248], [1.457, 15.664, 16.251], [6.258, 21.772, 17.394], [6.102, 17.676, 17.953], [6.188, 14.069, 17.771], [6.491, 9.742, 17.846], [6.414, 25.867, 18.034], [3.368, 21.771, 17.868], [3.231, 17.997, 17.362], [3.497, 13.776, 17.986], [3.483, 10.053, 18.04], [3.547, 25.707, 17.709], [4.998, 23.789, 17.754], [4.845, 19.789, 18.011], [4.505, 15.868, 17.172], [5.154, 11.87, 17.58], [4.839, 7.952, 17.874], [7.666, 23.756, 17.888], [7.51, 19.802, 17.951], [7.844, 15.883, 17.994], [7.6, 11.938, 17.732], [8.135, 7.997, 17.231], [6.269, 23.838, 20.05], [6.265, 19.696, 20.128], [6.25, 15.92, 20.038], [6.272, 11.858, 19.923], [6.314, 7.874, 20.036], [3.45, 23.674, 19.992], [3.367, 19.913, 20.064], [3.459, 15.77, 20.032], [3.428, 11.908, 20.027], [3.382, 7.942, 19.914], [4.984, 21.767, 19.895], [4.673, 17.848, 19.984], [4.928, 13.853, 20.073], [4.894, 9.871, 20.089], [4.778, 25.766, 20.029], [7.549, 21.792, 19.902], [7.828, 17.812, 19.886], [7.635, 13.873, 20.022], [7.704, 9.914, 20.108], [7.831, 25.721, 20.074], [6.276, 21.776, 22.204], [6.276, 17.811, 22.204], [6.276, 13.846, 22.204], [6.276, 9.88, 22.204], [6.276, 25.742, 22.204], [3.414, 21.776, 22.204], [3.414, 17.811, 22.204], [3.414, 13.846, 22.204], [3.414, 9.88, 22.204], [3.414, 25.742, 22.204], [4.845, 23.759, 22.204], [4.845, 19.794, 22.204], [4.845, 15.828, 22.204], [4.845, 11.863, 22.204], [4.845, 7.898, 22.204], [7.707, 23.759, 22.204], [7.707, 19.794, 22.204], [7.707, 15.828, 22.204], [7.707, 11.863, 22.204], [7.707, 7.898, 22.204], [6.276, 23.759, 24.301], [6.276, 19.794, 24.301], [6.276, 15.828, 24.301], [6.276, 11.863, 24.301], [6.276, 7.898, 24.301], [3.414, 23.759, 24.301], [3.414, 19.794, 24.301], [3.414, 15.828, 24.301], [3.414, 11.863, 24.301], [3.414, 7.898, 24.301], [4.845, 21.776, 24.301], [4.845, 17.811, 24.301], [4.845, 13.846, 24.301], [4.845, 9.88, 24.301], [4.845, 25.742, 24.301], [7.707, 21.776, 24.301], [7.707, 17.811, 24.301], [7.707, 13.846, 24.301], [7.707, 9.88, 24.301], [7.707, 25.742, 24.301]]}, "run_times": ["search of a film's placings with PET-MAD (208 atoms): 155 s on 16 vCPUs (Intel Xeon).", "r²SCAN+rVV10 relaxation of a slab (208 atoms): 1,377 s on 60 vCPUs (Intel Xeon).", "r²SCAN+rVV10 relaxation of a slab, 4 runs (80 to 128 atoms): 198 to 1,630 s each on 16 vCPUs (AMD EPYC, Intel Xeon)."]}